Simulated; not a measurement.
{"formula": "RbNaIn2Br6", "space_group": "R3", "property": "spin–orbit splittings at the band edges", "method": {"name": "r²SCAN with spin–orbit coupling", "program": "dft", "known_error": "In our tests on 11 semiconductors with no atom heavier than tellurium, r²SCAN's split-off energies were typically 5% under the measured ones (in Carrier and Wei, arXiv:cond-mat/0403409), while its gaps are usually too narrow, and its spin splittings have had only one test against measurement (Sakano et al., arXiv:1205.3005)."}, "notes": ["The bands, and so the gap, were made self-consistent with spin–orbit coupling, with no atom moved.", "Coordinates of k are in the reciprocal axes of the conventional cell.", "The remaining notes are on the crystal's structure and ground state.", "The gap of a halide in r²SCAN+rVV10 is typically 25 to 35% too narrow, by our tests."], "caution": "The crystal's structure or ground state is in some doubt; see the notes after the results.", "values": {"r²SCAN_gap_without_the_coupling_eV": 1.68, "r²SCAN_gap_with_the_coupling_eV": 1.68, "valence_top_at": "zone-boundary point k = (0, 0.5, 1)", "conduction_bottom_at": "zone-boundary point k = (0.5, 0, 0.5)", "valence_spin_splitting_meV": 0, "valence_spin_splitting_coefficient_α_eV_Å": 0.06, "conduction_spin_splitting_meV": 0, "conduction_spin_splitting_coefficient_α_eV_Å": 0.07}, "structure": {"cell": {"a": 8.004, "c": 18.543}, "sites": [["Rb", "3a", 0, 0, 0], ["Na", "3a", 0, 0, 0.4467], ["In", "3a", 0, 0, 0.2399], ["In", "3a", 0, 0, 0.7474], ["Br", "9b", 0.0397, 0.4333, -0.0043], ["Br", "9b", 0.0614, 0.6795, 0.8257]], "relaxed_in": "r²SCAN+rVV10", "starting_structure": "a calculated one from the Alexandria database"}, "ground_state": {"method": "r²SCAN+rVV10", "program": "dft", "energy_above_hull_meV_per_atom": 64, "magnetic_order": "none"}, "notes_on_the_results": {"notes": ["Without the coupling, neither edge is a threefold level that lies clear of the other bands, so no split-off energy is given.", "Spins at the valence edge: the band's two branches lie within 1 meV of each other. Near the zone-boundary point k = (0, 0.5, 1) they part by 2αk, with a linear coefficient α of 0.06 eV Å roughly along [1 1 0], under 0.05 roughly along [2 −3 1], and next to nothing at right angles to both. The spins keep mostly to one axis, roughly along [3 1 2]. Their component along it makes up 90% of their squared length, with each direction of k weighted by its splitting squared. The points that are equivalent to it, or nearly, have other axes, and over them all the share is 63%. Rashba's pattern makes up 26% of the spins' squared length, with the same weights.", "Spins at the conduction edge: the band's two branches lie within 1 meV of each other. Near the zone-boundary point k = (0.5, 0, 0.5) they part by 2αk, with a linear coefficient α of 0.07 eV Å roughly along [3 2 1], 0.05 roughly along [3 −3 −2], and next to nothing at right angles to both. The spins mix Rashba's pattern with Dresselhaus's. Their component along any one axis makes up at most 61% of their squared length, with each direction of k weighted by its splitting squared. The points that are equivalent to it, or nearly, have other axes, and over them all the share is 40%. Rashba's pattern makes up 28% of the spins' squared length, with the same weights.", "The remaining notes are on the crystal's structure and ground state.", "The crystal's relaxation moved far from the starting structure."]}, "run_times": {"this_property": ["r²SCAN single point, 2 runs (10 atoms): 8 s (3×3×3 k-mesh) and 20 s (5×5×5 k-mesh) on 4 vCPUs (Intel Xeon).", "r²SCAN single point with band energies, 2 runs (10 atoms, 3×3×3 k-mesh): 27 s (bands at 45 k-points) and 32 s (bands at 48 k-points) on 4 vCPUs (Intel Xeon).", "r²SCAN+SOC single point with band energies (10 atoms, 3×3×3 k-mesh, with a search for the band edges over many further k-points): 18 s on 16 vCPUs (AMD EPYC).", "Together these used 11 vCPU-minutes."]}}